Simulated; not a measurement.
{"formula": "Mg4W2O9", "space_group": "C2/c", "property": "band gap", "method": {"name": "HSE06, without phonons or spin–orbit coupling", "program": "dft", "known_error": "In our one test on a magnet of a 4d or 5d metal HSE06's gap was about 2 eV wider than the measured one, and in 44 magnetic insulators of 3d metals it missed by 0.7 eV on average."}, "notes": ["Those differ slightly, which adds to the error of any difference between the runs, and can by itself fail a check.", "The least direct gap is taken within one spin.", "HSE06's band edges were sought on its k-mesh, at points where the ground state's bands lie at or near their edges, and where its own levels pointed to a narrower gap. So a place that symmetry doesn't fix is usually taken from those bands, and is only rough.", "Spin–orbit coupling, which is left out, may change this gap.", "An atomic sphere holds only a third to three quarters of a 4d or 5d ion's spin.", "Coordinates of k are in the reciprocal axes of the conventional cell.", "The remaining notes are on the crystal's structure and ground state.", "The gap in r²SCAN+U may be too narrow, but a U on Mo or W can also open a gap in a crystal that is really a metal.", "The magnetic orders were compared without spin–orbit coupling, which is strong on W, and can change which is lowest.", "r²SCAN+U can choose the wrong magnetic order, or give one to a crystal that really has none.", "A U can give moments to a compound with one d electron that really has none, as it does the metal SrVO₃, and VO₂, whose ions really pair."], "caution": "Some of these results are doubtful; see the notes after them.", "structure": {"cell": {"a": 8.996, "b": 5.123, "c": 13.932, "beta": 90.87}, "sites": [["Mg", "8f", 0.1694, 0.0043, 0.3109], ["Mg", "8f", 0.1724, 0.0027, 0.5177], ["W", "8f", 0.0031, 0.493, 0.6444], ["O", "4e", 0, 0.2174, 0.25], ["O", "8f", 0.0119, 0.1749, 0.9137], ["O", "8f", 0.1481, 0.3564, 0.751], ["O", "8f", 0.1549, 0.301, 0.4165], ["O", "8f", 0.1741, 0.3466, 0.0857]], "relaxed_in": "r²SCAN+U (U = 3 eV on W)", "starting_structure": "a calculated one from the Alexandria database"}, "values": {"band_gap_eV": 1.56, "gap_type": "indirect", "valence_top_at": "near k = (0.44, 0, 0.04)", "conduction_bottom_at": "near k = (1, 0.31, 0)", "least_direct_gap_eV": 1.68, "least_direct_gap_at": "near k = (0.04, 0.63, 0)", "band_gap_with_spin_orbit_eV": null, "sizes_of_the_largest_moments_within_atomic_spheres_μB": {"W": 0.38}}, "ground_state": {"method": "r²SCAN+U", "program": "dft", "energy_above_hull_meV_per_atom": 64, "band_gap_eV": 1.56, "band_gap_with_spin_orbit_eV": 1.56, "magnetic_order": "ferromagnetic", "kind_of_order_is_decided_in_this_method": false}, "notes_on_the_results": {"notes": ["Both edges belong to the majority spin.", "HSE06 can hold up moments and open a false gap in a compound of a 4d or 5d metal that is really a metal, as many ruthenates and molybdates are.", "HSE06 with spin–orbit coupling isn't set up here for magnets. The change that the coupling makes in r²SCAN+U would leave a gap of 1.57 eV, but what it does to this partly filled shell there needn't hold in HSE06.", "The remaining notes are on the crystal's structure and ground state.", "The lowest calculated mixture of competing phases rests on the fitted energy of W, with which that metal's compounds are usually off by 0.1 eV for each of its atoms, and seldom by over 0.3. Alloys and other metal-rich compounds of W are left out in r²SCAN+U, and one of them might lower the mixture.", "The magnetic order is undecided, since the lowest states are too close to rank with confidence.", "The gap depends on the order: in r²SCAN+U and on the same k-points, another state, with opposed spins and no net moment, has a gap that is 0.08 eV wider.", "A U works against bonds between atoms of Mo or W, and favours moments in their place: in our tests with r²SCAN, it removed the pairs of MoO₂'s measured structure, and took the real La₂Mo₂O₇ from 9 to 67 meV per atom above the hull. Here such atoms have moments and lie near enough to bond, so those moments, the structure and any gap may be false, and the crystal may seem more stable than it is."]}, "run_times": {"this_property": ["HSE06 single point with band energies (30 atoms, 30 k-points, bands at 3 k-points, spin-polarised): 1.7 min on 16 vCPUs (AMD EPYC).", "PBEsol+U single point, 2 runs (30 atoms, 9 k-points, spin-polarised): 8 to 9 s each on 4 vCPUs (AMD EPYC).", "PBEsol+U search for the lowest filling of the orbitals (30 atoms, 9 k-points, spin-polarised, light settings): 1.8 min on 4 vCPUs (AMD EPYC).", "HSE06 single point with band energies (30 atoms, 30 k-points, bands at 3 k-points, spin-polarised): 5.4 min on 16 vCPUs (AMD EPYC).", "Together these used 2.0 vCPU-hours."]}}